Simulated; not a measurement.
{"formula": "Ca2FeB10", "space_group": "Pbam", "property": "magnetic ground state among collinear orders", "method": {"name": "r²SCAN", "program": "dft", "known_error": "On metals of V to Ni other than oxides and halides in our tests, it told rightly whether a magnet has a net moment or is an antiferromagnet in 82 of 96, made strong magnets' net moments 14% too large on average, and gave moments to 13 of 22 that have no magnetic order. Its competing phases and elements may have used any of our builds. Put on one zero, their energies agreed within 0.13 meV per atom in nine of ten, but about one magnetic run in fifty ended in another state."}, "notes": ["The moments are spins alone, and a site's is that within a sphere whose radius is about 0.4 of its atom's shortest bond.", "r²SCAN puts the magnetic metals Cr, Fe and Co too low in energy beside many of their compounds, so one that has been made can seem unstable, most of all where that element is among its competing phases.", "Plain r²SCAN's moments in the antiferromagnetic metals that we tested were about right where the measured ones are large, but 1 to 2 μB too high where those are about 2 μB or less. Plain r²SCAN also gives moments, small or large, to many metals that have no magnetic order."], "caution": "Some of these results are doubtful; see the notes after them.", "structure": {"cell": {"a": 5.624, "b": 11.203, "c": 4.19}, "sites": [["Ca", "4g", 0.1851, 0.3607, 0], ["Fe", "2b", 0, 0, 0.5], ["B", "4h", 0.0272, 0.1868, 0.5], ["B", "4h", 0.1277, 0.5411, 0.5], ["B", "4h", 0.164, 0.6976, 0.5], ["B", "8i", 0.1987, 0.1134, 0.2022]], "relaxed_in": "r²SCAN", "starting_structure": "a calculated one from the Alexandria database"}, "values": {"magnetic_order": "antiferromagnetic", "kind_of_order_is_decided_in_this_method": true, "net_moment_μB_per_formula_unit": 0.0, "site_moments_μB": {"Fe": [1.92, -1.92]}, "list_of_orders": [{"order": "the ground state's order (spins opposed in all of the Fe–Fe pairs at 4.19 Å, all at 5.62 Å and half at 6.27 Å)", "energy_meV_per_magnetic_atom": -19.6}, {"order": "spins opposed in all of the Fe–Fe pairs at 4.19 Å, none at 5.62 Å and none at 6.27 Å", "energy_meV_per_magnetic_atom": -16.0}, {"order": "spins opposed in all of the Fe–Fe pairs at 4.19 Å, none at 5.62 Å and half at 6.27 Å", "energy_meV_per_magnetic_atom": -13.3}, {"order": "spins opposed in all of the Fe–Fe pairs at 4.19 Å, none at 5.62 Å and all at 6.27 Å", "energy_meV_per_magnetic_atom": -12.7}, {"order": "parallel spins", "energy_meV_per_magnetic_atom": 0}]}, "ground_state": {"method": "r²SCAN", "program": "dft", "energy_above_hull_meV_per_atom": 44}, "notes_on_the_results": {"notes": ["By their coarse meshes of k-points, the list's energies can be several meV off.", "Spins are opposed in all of the Fe–Fe pairs at 4.19 Å and in all at 5.62 Å. The spins form (101) layers 1.7 Å apart, two up and two down.", "This is the lowest state found from 14 collinear starts. The list's distances and energies, per Fe, are from rougher runs with fewer k-points, on the structure relaxed from parallel spins. With the full k-points, and relaxed only where that promised a gain, this state lies 19.6 meV per Fe below parallel spins. Relaxing this order promised next to no gain, so its structure is the one to which the parallel start relaxed. The list leaves out further states, from −5.6 up."]}}